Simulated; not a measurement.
{"formula": "Cs2VH4F10", "space_group": "P2_1/c", "property": "orbital make-up of the electronic states", "method": {"name": "r²SCAN+U (U = 1 eV on V), with Löwdin's projections of the states", "program": "our DFT code", "known_error": "In our tests on eleven compounds of Cr to Ni, VASP's U, which acts on other orbitals than our DFT code's, gave the d states 1 to 9 points more of the valence edge, in one made the lowest empty state another band's, and moved the d states' centre up by up to 0.4 eV and the anion's p down by up to 0.6 in the five where those were compared, while another choice of orbitals often changes a share by 10 to 60% of itself."}, "notes": ["Our DFT code projects the states on free atoms' orbitals, made orthogonal by Löwdin's method, and our own script averages over energy, so counts and shares are approximate.", "A shell's centre is the mean energy of the middle 80% of its filled states, over all its element's atoms, and its marks are the means around their 10% and 90% points. Its count includes its share of the bonds, so a formally empty shell has one too.", "What a shell has below the lowest energy that is counted, as in the 2s bands of N, O and F, is left out, so its count can be short.", "Energies are from the valence-band top, and states are counted down to −12 eV, or −17 for Cs 5p. A shell may have gaps between its marks, so its centre is a mean and needn't be a level. Weight in a distant band can pull a mark far out, and the centre too.", "The U lowers the filled states of the shell that it acts on and raises the empty ones, so these figures depend on its size.", "The shares of the highest filled and the lowest empty state are means over any states that are degenerate with them. Those within 0.3 eV can differ, since a flatter band nearby can outweigh that state.", "The rest of the states lies in shells that aren't named, such as most elements' outer s, or in no orbital, as between the atoms. Most metals' empty p shells aren't projected on, so their neighbours' counts and shares take in part of that weight.", "The empty d shell of Cs isn't projected on, so the other atoms' shares take in part of that weight.", "These states are calculated without spin–orbit coupling, which would split Cs 5p.", "The remaining notes are on the crystal's structure and ground state.", "In our tests on five chlorides and bromides, the gap in r²SCAN with a U was up to 1.5 eV too narrow. We have tested no fluoride, whose gap may be several eV too narrow.", "r²SCAN+U can choose the wrong magnetic order, or give one to a crystal that really has none.", "A U can give moments to a compound with one d electron that really has none, as it does the metal SrVO₃, and VO₂, whose ions really pair."], "caution": "The crystal's structure or ground state is in some doubt; see the notes after the results.", "structure": {"cell": {"a": 7.626, "b": 7.054, "c": 10.404, "beta": 116.34}, "sites": [["Cs", "4e", 0.3618, 0.2188, 0.8336], ["V", "2a", 0, 0, 0], ["H", "4e", 0.1765, 0.5989, 1.0017], ["H", "4e", 0.2221, 0.7049, 0.7695], ["F", "4e", 0.0252, 0.7497, 0.4485], ["F", "4e", 0.051, 0.5809, 0.6861], ["F", "4e", 0.257, 0.0365, 0.0599], ["F", "4e", 0.2811, 0.5073, 0.0362], ["F", "4e", 0.3422, 0.7253, 0.3202]], "relaxed_in": "r²SCAN+U (U = 1 eV on V)", "starting_structure": "a guess, made by putting other elements into another crystal's structure, and relaxing or resizing it with learned potentials"}, "values": {"filled_shells": {"Cs 5p": {"electrons_per_atom": 6.0, "centre_eV": -5.89, "lower_mark_eV": -6.3, "upper_mark_eV": -4.4}, "V 3d": {"electrons_per_atom": 2.7, "centre_eV": -3.97, "lower_mark_eV": -6.2, "upper_mark_eV": 0.0}, "H 1s": {"electrons_per_atom": 0.3, "centre_eV": -7.32, "lower_mark_eV": -7.5, "upper_mark_eV": -6.5}, "F 2p": {"electrons_per_atom": 5.6, "centre_eV": -3.88, "lower_mark_eV": -6.7, "upper_mark_eV": -2.8}}, "shares_within_0.3_eV_of_the_valence_band_top_percent": {"V 3d": 70, "F 2p": 28, "the rest": 2}, "shares_within_0.3_eV_of_the_conduction_band_bottom_percent": {"V 3d": 79, "F 2p": 19, "the rest": 2}, "shares_of_the_highest_filled_state_percent": {"V 3d": 69, "F 2p": 28, "the rest": 2}, "shares_of_the_lowest_empty_state_percent": {"V 3d": 80, "F 2p": 18, "the rest": 2}, "other_spins_edge_below_the_valence_band_top_eV": 2.52, "other_spins_edge_above_the_conduction_band_bottom_eV": 0.75, "top_and_bottom_have_opposite_spins": false}, "ground_state": {"method": "r²SCAN+U", "program": "our DFT code", "energy_above_hull_meV_per_atom": 0, "magnetic_order": "ferromagnetic", "kind_of_order_is_decided_in_this_method": false}, "notes_on_the_results": {"notes": ["The highest energy at which Cs 5p holds most of the states is −5.72 eV, with no empty range between that and the next filled states.", "The remaining notes are on the crystal's structure and ground state.", "The magnetic order is undecided, since the lowest states are too close to rank with confidence.", "The electrons with a U may settle in several states, and this is the lowest that a search found in this cell."]}, "run_times": {"this_property": ["Our DFT code, r²SCAN+U single point with density of states (34 atoms, 48 k-points, 384-point k-mesh for the density of states, spin-polarised): 4.1 min on 16 vCPUs (Intel Xeon)."]}}